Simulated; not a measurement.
{"material": "amorphous Sc₀.₆Sn₀.₄O₁.₇ on GaAs", "family": "amorphous insulators on silicon, germanium and other cubic channels", "design": {"channel": "GaAs", "host": "Sc", "guest": "Sn", "share": 0.4, "nitrogen": 0}, "what": "one periodic stack of amorphous Sc₀.₆Sn₀.₄O₁.₇ and GaAs(001), with two interfaces", "formula": "Ga48Sc30Sn20As40O97", "method": "A stack is periodic, with two abrupt interfaces on GaAs(001), and has no native oxide, interlayer, hydrogen or fixed charge. Both of the channel's faces end in Ga. The insulator has just enough extra anions to take the electrons of the faces' cut bonds. The insulator was melted and quenched between the faces by the learned potential PET-MAD, with every mass set to 25 u, under restraints that keep the channel whole, its back bonds free of anions, the anions apart and the film unpolarised. Then r²SCAN relaxed it for up to about eight steps at one k-point, with the channel's inner planes held, and lined up the two sides by the potentials at their atoms. The insulator's edges are medians over 6 cells of the glass alone, which PET-MAD quenched and r²SCAN relaxed. They are from PBE0 with 1/ε∞ of exact exchange, in one snapshot of PET-MAD's zero-point and 300 K vibrations. The channel's edges are HSE06's at r²SCAN's lattice, with the valence edge raised as spin–orbit coupling raises r²SCAN's. The code is our DFT code, but for the channel's lattice and spin–orbit shift and the glass's ε∞, which are VASP's.", "check_against_measurements": {"summary": "This method failed its check, against internal photoemission from one group on 12 channels and photoemission from seven groups on silicon. Between channels, a change in the insulator's conduction edge over the channel's valence edge was 0.68 eV off (root mean square), where 0.5 was allowed and predicting no change gives 0.70. A change of insulator was 0.69 eV off for electrons, against 0.64, and 0.87 for holes, against 0.92. Without silica, both were about twice as far off as predicting no change. Against internal photoemission, the conduction edges of insulators other than silica lay 0.5 eV too low on silicon, on average, and 0.5 eV too high on germanium. Barriers for holes were 0.7 eV too high on average, and Al₂O₃'s and HfO₂'s on silicon 0.9 to 2.3 eV too high. Nine of the alloy channels weren't compared, SiGe among them. The channel's gap, which the barrier for electrons subtracts, is unchecked, as are the density, the permittivity and the bonds.", "properties": {}}, "caveats": ["The potential feels no long-range field, and it sets where the ions near the interface end up, and so the interface's dipole. Melting eight pairs again in r²SCAN moved their mean barriers by up to 0.7 eV, and the standard errors leave that out.", "A stack has a gap if r²SCAN gives it over 0.3 eV at its one k-point. The others are averaged in, and the mean is unsound if they are the majority.", "By our own rule, a cell is partly crystallised if its cations' strongest Bragg peak is over half a perfect crystal's. Glassy ones have 0.15 to 0.4 of it, and some lie between.", "The hybrid's gaps of these glasses can miss those of real films by about 2 eV either way. Silica's is 9.9 eV against a measured 8.9 (Afanas'ev and Stesmans, 2000)."], "this_stack": {"electron_barrier_ev": 0.065, "hole_barrier_ev": 3.349, "r2scan_gap_at_one_k_point_ev": 0.946}, "mean_of_all_stacks": {"electron_barrier_ev": null, "hole_barrier_ev": null, "percent_with_a_gap": 30.0}, "partly_crystallised": false, "strongest_bragg_peak_of_the_cations": 0.234, "mean_atom_of_the_channel_faces": {"bonds_to_insulator_anions": 2.0, "bonds_to_insulator_cations": 0.062, "bonds_along_the_face": 0.0, "share_with_under_four_bonds": 0.0}, "largest_force_left_ev_angstrom": 0.41, "quench_ps": 13.8, "structure_from_learned_potential": {"lattice_angstrom": [[11.336, 0.0, 0.0], [0.0, 11.336, 0.0], [0.0, 0.0, 31.86]], "sites_fractional": [["Ga", 0.0278, 0.0239, 0.4495], ["Ga", 0.2332, 0.2351, 0.4461], ["Ga", 0.0146, 0.5133, 0.4369], ["Ga", 0.2413, 0.7327, 0.448], ["Ga", 0.5159, 0.0149, 0.4467], ["Ga", 0.741, 0.2234, 0.4529], ["Ga", 0.5152, 0.5215, 0.4488], ["Ga", 0.7093, 0.7349, 0.4505], ["As", 0.1279, 0.3693, 0.3984], ["As", 0.3765, 0.1265, 0.4032], ["As", 0.129, 0.8773, 0.4052], ["As", 0.3819, 0.6305, 0.4011], ["As", 0.6268, 0.3688, 0.4074], ["As", 0.8776, 0.1213, 0.4036], ["As", 0.622, 0.8758, 0.4009], ["As", 0.8665, 0.6338, 0.4033], ["Ga", 0.9968, 0.247, 0.3562], ["Ga", 0.2517, 0.9988, 0.3577], ["Ga", 0.9988, 0.7525, 0.3584], ["Ga", 0.2549, 0.5032, 0.3571], ["Ga", 0.5031, 0.2533, 0.3582], ["Ga", 0.753, 0.9987, 0.3573], ["Ga", 0.4994, 0.7527, 0.3556], ["Ga", 0.7491, 0.4971, 0.3593], ["As", 0.125, 0.125, 0.3113], ["As", 0.375, 0.375, 0.3113], ["As", 0.125, 0.625, 0.3113], ["As", 0.375, 0.875, 0.3113], ["As", 0.625, 0.125, 0.3113], ["As", 0.875, 0.375, 0.3113], ["As", 0.625, 0.625, 0.3113], ["As", 0.875, 0.875, 0.3113], ["Ga", 0.0, 0.0, 0.2669], ["Ga", 0.25, 0.25, 0.2669], ["Ga", 0.0, 0.5, 0.2669], ["Ga", 0.25, 0.75, 0.2669], ["Ga", 0.5, 0.0, 0.2669], ["Ga", 0.75, 0.25, 0.2669], ["Ga", 0.5, 0.5, 0.2669], ["Ga", 0.75, 0.75, 0.2669], ["As", 0.125, 0.375, 0.2224], ["As", 0.375, 0.125, 0.2224], ["As", 0.125, 0.875, 0.2224], ["As", 0.375, 0.625, 0.2224], ["As", 0.625, 0.375, 0.2224], ["As", 0.875, 0.125, 0.2224], ["As", 0.625, 0.875, 0.2224], ["As", 0.875, 0.625, 0.2224], ["Ga", 0.0, 0.25, 0.1779], ["Ga", 0.25, 0.0, 0.1779], ["Ga", 0.0, 0.75, 0.1779], ["Ga", 0.25, 0.5, 0.1779], ["Ga", 0.5, 0.25, 0.1779], ["Ga", 0.75, 0.0, 0.1779], ["Ga", 0.5, 0.75, 0.1779], ["Ga", 0.75, 0.5, 0.1779], ["As", 0.125, 0.125, 0.1334], ["As", 0.375, 0.375, 0.1334], ["As", 0.125, 0.625, 0.1334], ["As", 0.375, 0.875, 0.1334], ["As", 0.625, 0.125, 0.1334], ["As", 0.875, 0.375, 0.1334], ["As", 0.625, 0.625, 0.1334], ["As", 0.875, 0.875, 0.1334], ["Ga", 0.9979, 0.0061, 0.0872], ["Ga", 0.25, 0.2503, 0.0868], ["Ga", 0.0014, 0.5002, 0.0886], ["Ga", 0.254, 0.7496, 0.0894], ["Ga", 0.4982, 0.0015, 0.0873], ["Ga", 0.7493, 0.2527, 0.0872], ["Ga", 0.5009, 0.5031, 0.0864], ["Ga", 0.7467, 0.7551, 0.0877], ["As", 0.1331, 0.3854, 0.0413], ["As", 0.3685, 0.1204, 0.0415], ["As", 0.1303, 0.8772, 0.0471], ["As", 0.3853, 0.6418, 0.0416], ["As", 0.6219, 0.3745, 0.0406], ["As", 0.8821, 0.1419, 0.0399], ["As", 0.6274, 0.8861, 0.0403], ["As", 0.8764, 0.6295, 0.0465], ["Ga", 0.9896, 0.2943, 0.994], ["Ga", 0.2529, 0.9805, 0.9959], ["Ga", 0.0198, 0.7413, 0.0047], ["Ga", 0.2412, 0.536, 0.9995], ["Ga", 0.4975, 0.2373, 0.9966], ["Ga", 0.7395, 0.0316, 0.9974], ["Ga", 0.4843, 0.7914, 0.9918], ["Ga", 0.7657, 0.4952, 0.0015], ["O", 0.3265, 0.2822, 0.7356], ["Sc", 0.9274, 0.2402, 0.8918], ["Sc", 0.8955, 0.5277, 0.9194], ["O", 0.9782, 0.8118, 0.7922], ["Sc", 0.178, 0.1778, 0.5386], ["Sc", 0.2044, 0.6554, 0.9166], ["Sc", 0.6916, 0.6998, 0.7363], ["O", 0.4154, 0.1265, 0.6569], ["O", 0.1557, 0.7889, 0.7339], ["O", 0.0267, 0.2631, 0.5551], ["O", 0.3036, 0.4362, 0.859], ["O", 0.3384, 0.6998, 0.6664], ["Sn", 0.9358, 0.2023, 0.727], ["O", 0.3283, 0.0039, 0.748], ["O", 0.3094, 0.2147, 0.817], ["O", 0.6142, 0.2453, 0.6475], ["Sc", 0.2446, 0.8439, 0.5588], ["Sc", 0.9608, 0.2402, 0.6217], ["Sn", 0.0291, 0.9166, 0.921], ["O", 0.8601, 0.6272, 0.6388], ["O", 0.1813, 0.8335, 0.9067], ["Sn", 0.3636, 0.3863, 0.7985], ["Sc", 0.4066, 0.6892, 0.8305], ["Sn", 0.2347, 0.1368, 0.7693], ["O", 0.9704, 0.986, 0.5032], ["O", 0.9478, 0.8551, 0.8692], ["Sc", 0.9996, 0.6756, 0.5974], ["Sc", 0.4551, 0.1397, 0.8494], ["Sc", 0.7389, 0.9719, 0.7557], ["Sn", 0.3917, 0.6263, 0.7224], ["O", 0.3916, 0.7797, 0.7532], ["O", 0.2398, 0.7508, 0.5063], ["O", 0.4287, 0.5468, 0.7801], ["O", 0.402, 0.4861, 0.4862], ["O", 0.7451, 0.3548, 0.8022], ["O", 0.036, 0.5043, 0.5737], ["Sc", 0.6614, 0.3331, 0.5881], ["O", 0.0357, 0.2453, 0.9419], ["O", 0.8936, 0.8261, 0.5929], ["O", 0.7875, 0.0133, 0.9424], ["O", 0.6255, 0.4641, 0.6358], ["O", 0.2251, 0.6983, 0.8104], ["Sc", 0.9714, 0.9787, 0.8223], ["Sn", 0.8832, 0.8542, 0.531], ["O", 0.1306, 0.6461, 0.9777], ["O", 0.2492, 0.0273, 0.5623], ["O", 0.6109, 0.0684, 0.7203], ["O", 0.7375, 0.5718, 0.9513], ["O", 0.7793, 0.0006, 0.5518], ["Sn", 0.1189, 0.4423, 0.8458], ["O", 0.4783, 0.9467, 0.4987], ["O", 0.8552, 0.3741, 0.6525], ["O", 0.1269, 0.1345, 0.4736], ["Sn", 0.7148, 0.5921, 0.6068], ["Sn", 0.621, 0.9905, 0.5291], ["Sc", 0.119, 0.6149, 0.7693], ["O", 0.9874, 0.0721, 0.5932], ["O", 0.2885, 0.2685, 0.4994], ["O", 0.1517, 0.7629, 0.6036], ["O", 0.5523, 0.6614, 0.6985], ["O", 0.7369, 0.8302, 0.4982], ["O", 0.0232, 0.0641, 0.8815], ["O", 0.7724, 0.6383, 0.7895], ["O", 0.9429, 0.1262, 0.6713], ["Sn", 0.6998, 0.375, 0.6855], ["Sc", 0.587, 0.9022, 0.8292], ["Sc", 0.4125, 0.4218, 0.9137], ["O", 0.9479, 0.818, 0.9619], ["Sn", 0.9372, 0.5133, 0.681], ["O", 0.5436, 0.9898, 0.8837], ["O", 0.8973, 0.067, 0.767], ["O", 0.9959, 0.5317, 0.81], ["O", 0.5087, 0.9165, 0.6668], ["Sc", 0.4823, 0.9319, 0.7292], ["O", 0.7679, 0.2549, 0.727], ["O", 0.7986, 0.8337, 0.723], ["O", 0.9791, 0.6353, 0.7255], ["O", 0.6103, 0.7206, 0.5982], ["O", 0.8316, 0.2636, 0.4985], ["O", 0.5795, 0.0805, 0.8032], ["O", 0.8415, 0.3972, 0.8858], ["Sn", 0.1824, 0.4349, 0.6093], ["O", 0.9963, 0.4747, 0.4923], ["O", 0.9816, 0.3923, 0.7292], ["O", 0.8951, 0.4197, 0.9756], ["O", 0.9928, 0.7129, 0.5321], ["O", 0.5205, 0.3268, 0.556], ["O", 0.7614, 0.4789, 0.5629], ["O", 0.3146, 0.4092, 0.6617], ["Sc", 0.1685, 0.1507, 0.9059], ["O", 0.3062, 0.527, 0.9462], ["Sc", 0.4826, 0.7655, 0.637], ["O", 0.0931, 0.3372, 0.6519], ["O", 0.7704, 0.91, 0.8189], ["O", 0.0782, 0.2785, 0.8596], ["Sc", 0.3852, 0.0326, 0.6016], ["O", 0.7673, 0.1817, 0.874], ["O", 0.804, 0.6521, 0.8814], ["O", 0.0214, 0.8592, 0.6694], ["O", 0.385, 0.8591, 0.5951], ["O", 0.5527, 0.7582, 0.9418], ["O", 0.1377, 0.6087, 0.4547], ["O", 0.2667, 0.5219, 0.5613], ["Sc", 0.3548, 0.8914, 0.8993], ["Sn", 0.2515, 0.8599, 0.7828], ["Sn", 0.6562, 0.0988, 0.9132], ["Sc", 0.8929, 0.1363, 0.5397], ["O", 0.1459, 0.0309, 0.9548], ["Sn", 0.6091, 0.0645, 0.654], ["O", 0.316, 0.0717, 0.8878], ["O", 0.6288, 0.6134, 0.4706], ["O", 0.2261, 0.5568, 0.7212], ["O", 0.0724, 0.5463, 0.8945], ["O", 0.5559, 0.0517, 0.5862], ["Sn", 0.9186, 0.9629, 0.6347], ["O", 0.5178, 0.3117, 0.8142], ["O", 0.3875, 0.8777, 0.8296], ["O", 0.6382, 0.1041, 0.4759], ["Sc", 0.911, 0.3983, 0.537], ["O", 0.8124, 0.2432, 0.5828], ["O", 0.5509, 0.347, 0.7207], ["O", 0.613, 0.1339, 0.9746], ["O", 0.1108, 0.2082, 0.7355], ["O", 0.581, 0.7323, 0.8504], ["Sn", 0.3717, 0.3899, 0.5355], ["O", 0.4076, 0.3068, 0.9574], ["O", 0.2655, 0.2934, 0.5798], ["Sc", 0.6746, 0.348, 0.8612], ["Sc", 0.8497, 0.4787, 0.7767], ["Sn", 0.4291, 0.2875, 0.6795], ["O", 0.5491, 0.2354, 0.8905], ["O", 0.7697, 0.5182, 0.7165], ["Sn", 0.8493, 0.7484, 0.8315], ["O", 0.1434, 0.0004, 0.7986], ["O", 0.1909, 0.4302, 0.7856], ["O", 0.6051, 0.8501, 0.7646], ["Sn", 0.6346, 0.6481, 0.9049], ["O", 0.3579, 0.7019, 0.8883], ["O", 0.0896, 0.5744, 0.6496], ["O", 0.3674, 0.891, 0.9677], ["Sc", 0.1236, 0.5943, 0.5179], ["Sc", 0.1758, 0.3787, 0.7122], ["Sc", 0.1675, 0.73, 0.6689], ["O", 0.7541, 0.9762, 0.651], ["Sc", 0.9723, 0.8117, 0.7285], ["Sc", 0.6273, 0.2351, 0.771], ["O", 0.5694, 0.4876, 0.8896]]}, "structure_after_r2scan": {"lattice_angstrom": [[11.336, 0.0, 0.0], [0.0, 11.336, 0.0], [0.0, 0.0, 31.86]], "sites_fractional": [["Ga", 0.0198, 0.0195, 0.448], ["Ga", 0.2228, 0.2376, 0.4435], ["Ga", 0.0132, 0.5145, 0.4364], ["Ga", 0.2381, 0.731, 0.4493], ["Ga", 0.5093, 0.0155, 0.4461], ["Ga", 0.7354, 0.2191, 0.4515], ["Ga", 0.5222, 0.512, 0.4527], ["Ga", 0.7089, 0.7358, 0.4479], ["As", 0.122, 0.3713, 0.3965], ["As", 0.3722, 0.1289, 0.4035], ["As", 0.1281, 0.8748, 0.4053], ["As", 0.3822, 0.6226, 0.4053], ["As", 0.6263, 0.3663, 0.4071], ["As", 0.8735, 0.1192, 0.4029], ["As", 0.6164, 0.8768, 0.4004], ["As", 0.8668, 0.6362, 0.4029], ["Ga", 0.9938, 0.2448, 0.3553], ["Ga", 0.2505, 0.9981, 0.3575], ["Ga", 0.9992, 0.7523, 0.3575], ["Ga", 0.2552, 0.5032, 0.3571], ["Ga", 0.5021, 0.2526, 0.3577], ["Ga", 0.7499, 0.9972, 0.3566], ["Ga", 0.4955, 0.7469, 0.3566], ["Ga", 0.7489, 0.4972, 0.359], ["As", 0.125, 0.125, 0.3113], ["As", 0.375, 0.375, 0.3113], ["As", 0.125, 0.625, 0.3113], ["As", 0.375, 0.875, 0.3113], ["As", 0.625, 0.125, 0.3113], ["As", 0.875, 0.375, 0.3113], ["As", 0.625, 0.625, 0.3113], ["As", 0.875, 0.875, 0.3113], ["Ga", 0.0, 0.0, 0.2669], ["Ga", 0.25, 0.25, 0.2669], ["Ga", 0.0, 0.5, 0.2669], ["Ga", 0.25, 0.75, 0.2669], ["Ga", 0.5, 0.0, 0.2669], ["Ga", 0.75, 0.25, 0.2669], ["Ga", 0.5, 0.5, 0.2669], ["Ga", 0.75, 0.75, 0.2669], ["As", 0.125, 0.375, 0.2224], ["As", 0.375, 0.125, 0.2224], ["As", 0.125, 0.875, 0.2224], ["As", 0.375, 0.625, 0.2224], ["As", 0.625, 0.375, 0.2224], ["As", 0.875, 0.125, 0.2224], ["As", 0.625, 0.875, 0.2224], ["As", 0.875, 0.625, 0.2224], ["Ga", 0.0, 0.25, 0.1779], ["Ga", 0.25, 0.0, 0.1779], ["Ga", 0.0, 0.75, 0.1779], ["Ga", 0.25, 0.5, 0.1779], ["Ga", 0.5, 0.25, 0.1779], ["Ga", 0.75, 0.0, 0.1779], ["Ga", 0.5, 0.75, 0.1779], ["Ga", 0.75, 0.5, 0.1779], ["As", 0.125, 0.125, 0.1334], ["As", 0.375, 0.375, 0.1334], ["As", 0.125, 0.625, 0.1334], ["As", 0.375, 0.875, 0.1334], ["As", 0.625, 0.125, 0.1334], ["As", 0.875, 0.375, 0.1334], ["As", 0.625, 0.625, 0.1334], ["As", 0.875, 0.875, 0.1334], ["Ga", 0.9984, 0.0038, 0.0871], ["Ga", 0.2499, 0.2483, 0.0867], ["Ga", 0.0019, 0.4981, 0.0882], ["Ga", 0.2543, 0.7484, 0.0891], ["Ga", 0.499, 0.9987, 0.087], ["Ga", 0.7495, 0.2511, 0.0874], ["Ga", 0.5007, 0.5018, 0.0866], ["Ga", 0.7472, 0.7534, 0.0874], ["As", 0.1307, 0.3796, 0.0405], ["As", 0.3628, 0.1119, 0.0418], ["As", 0.1257, 0.8704, 0.0461], ["As", 0.384, 0.6376, 0.0409], ["As", 0.6187, 0.3692, 0.041], ["As", 0.8803, 0.1374, 0.0399], ["As", 0.6263, 0.881, 0.0392], ["As", 0.8732, 0.6235, 0.0455], ["Ga", 0.9869, 0.2844, 0.9932], ["Ga", 0.2495, 0.9697, 0.9944], ["Ga", 0.0169, 0.7312, 0.0033], ["Ga", 0.2394, 0.5292, 0.9994], ["Ga", 0.4937, 0.229, 0.9988], ["Ga", 0.7367, 0.0289, 0.9974], ["Ga", 0.4827, 0.7835, 0.9907], ["Ga", 0.7621, 0.487, 0.0014], ["O", 0.3129, 0.2467, 0.7301], ["Sc", 0.9136, 0.2144, 0.8923], ["Sc", 0.8864, 0.5074, 0.9187], ["O", 0.9735, 0.7838, 0.7888], ["Sc", 0.1513, 0.1816, 0.5338], ["Sc", 0.2002, 0.6356, 0.915], ["Sc", 0.6845, 0.6719, 0.7366], ["O", 0.4046, 0.1068, 0.6482], ["O", 0.1532, 0.7629, 0.7311], ["O", 0.9989, 0.2605, 0.5553], ["O", 0.2897, 0.4074, 0.8616], ["O", 0.3397, 0.6926, 0.6661], ["Sn", 0.9248, 0.1823, 0.7265], ["O", 0.3117, 0.9771, 0.7434], ["O", 0.3015, 0.1937, 0.8142], ["O", 0.6001, 0.2256, 0.6473], ["Sc", 0.237, 0.8597, 0.5568], ["Sc", 0.9427, 0.2316, 0.62], ["Sn", 0.0286, 0.8963, 0.919], ["O", 0.8531, 0.6023, 0.6362], ["O", 0.1817, 0.8147, 0.9069], ["Sn", 0.3541, 0.3699, 0.8024], ["Sc", 0.4055, 0.6775, 0.8282], ["Sn", 0.2267, 0.1121, 0.7674], ["O", 0.9614, 0.9838, 0.5023], ["O", 0.9624, 0.8231, 0.8659], ["Sc", 0.9915, 0.6735, 0.5987], ["Sc", 0.4435, 0.1193, 0.8492], ["Sc", 0.7371, 0.9502, 0.7315], ["Sn", 0.3852, 0.6051, 0.7225], ["O", 0.3905, 0.7569, 0.7545], ["O", 0.2316, 0.7497, 0.5079], ["O", 0.4155, 0.528, 0.7829], ["O", 0.4632, 0.4569, 0.5015], ["O", 0.7367, 0.3337, 0.7995], ["O", 0.0314, 0.503, 0.5728], ["Sc", 0.6399, 0.3058, 0.5876], ["O", 0.0282, 0.23, 0.9408], ["O", 0.8827, 0.8214, 0.5948], ["O", 0.7834, 0.015, 0.9418], ["O", 0.6097, 0.4414, 0.6346], ["O", 0.2172, 0.6791, 0.809], ["Sc", 0.9602, 0.9519, 0.8198], ["Sn", 0.8792, 0.8511, 0.5319], ["O", 0.128, 0.6359, 0.9765], ["O", 0.2394, 0.0398, 0.5527], ["O", 0.5843, 0.0578, 0.7168], ["O", 0.7293, 0.5568, 0.95], ["O", 0.7736, 0.9885, 0.5529], ["Sn", 0.1059, 0.4178, 0.8463], ["O", 0.469, 0.9491, 0.4988], ["O", 0.8381, 0.3567, 0.6516], ["O", 0.1144, 0.1373, 0.4703], ["Sn", 0.7004, 0.571, 0.6076], ["Sn", 0.6215, 0.9712, 0.5257], ["Sc", 0.1155, 0.5896, 0.7689], ["O", 0.9752, 0.0633, 0.5917], ["O", 0.2615, 0.2864, 0.4975], ["O", 0.1472, 0.7669, 0.6005], ["O", 0.5483, 0.6138, 0.7043], ["O", 0.7304, 0.8277, 0.4984], ["O", 0.0108, 0.0418, 0.88], ["O", 0.7679, 0.6162, 0.7892], ["O", 0.9497, 0.1175, 0.6695], ["Sn", 0.6861, 0.3572, 0.6858], ["Sc", 0.597, 0.8931, 0.8254], ["Sc", 0.4089, 0.4047, 0.9144], ["O", 0.9417, 0.8057, 0.9602], ["Sn", 0.9369, 0.4879, 0.6781], ["O", 0.5403, 0.9743, 0.8815], ["O", 0.8853, 0.0325, 0.7591], ["O", 0.9895, 0.511, 0.8097], ["O", 0.5195, 0.8857, 0.6687], ["Sc", 0.474, 0.9132, 0.7297], ["O", 0.755, 0.2276, 0.7245], ["O", 0.7968, 0.7938, 0.7153], ["O", 0.9753, 0.6022, 0.7251], ["O", 0.5979, 0.7018, 0.5988], ["O", 0.816, 0.263, 0.4995], ["O", 0.5574, 0.0627, 0.801], ["O", 0.8339, 0.3755, 0.8848], ["Sn", 0.1726, 0.4332, 0.6099], ["O", 0.9891, 0.4753, 0.4916], ["O", 0.9693, 0.367, 0.7292], ["O", 0.8892, 0.4078, 0.9751], ["O", 0.9806, 0.7075, 0.533], ["O", 0.4759, 0.2566, 0.5656], ["O", 0.7403, 0.4555, 0.5632], ["O", 0.2991, 0.3793, 0.6596], ["Sc", 0.1578, 0.1327, 0.9043], ["O", 0.3039, 0.5142, 0.9461], ["Sc", 0.4604, 0.7698, 0.6279], ["O", 0.0666, 0.3519, 0.6528], ["O", 0.7757, 0.8868, 0.8207], ["O", 0.0628, 0.254, 0.8582], ["Sc", 0.3879, 0.0788, 0.5846], ["O", 0.752, 0.1654, 0.8717], ["O", 0.797, 0.6324, 0.8802], ["O", 0.016, 0.8491, 0.6688], ["O", 0.3771, 0.8863, 0.5918], ["O", 0.5456, 0.7467, 0.9397], ["O", 0.1398, 0.6025, 0.4563], ["O", 0.2672, 0.5123, 0.5628], ["Sc", 0.3534, 0.8726, 0.8984], ["Sn", 0.2435, 0.838, 0.7814], ["Sn", 0.6434, 0.0878, 0.9135], ["Sc", 0.8733, 0.1308, 0.539], ["O", 0.1402, 0.0151, 0.9528], ["Sn", 0.5919, 0.0433, 0.6503], ["O", 0.3076, 0.0528, 0.8869], ["O", 0.6359, 0.6119, 0.4689], ["O", 0.2268, 0.5266, 0.7215], ["O", 0.0649, 0.5242, 0.8944], ["O", 0.5635, 0.0316, 0.5851], ["Sn", 0.9121, 0.9572, 0.6359], ["O", 0.5092, 0.2945, 0.8134], ["O", 0.3785, 0.8635, 0.8274], ["O", 0.6374, 0.0956, 0.4755], ["Sc", 0.8972, 0.3999, 0.5342], ["O", 0.7861, 0.2144, 0.5863], ["O", 0.5362, 0.3259, 0.7196], ["O", 0.6068, 0.1259, 0.975], ["O", 0.0972, 0.1895, 0.7387], ["O", 0.5767, 0.7217, 0.8485], ["Sn", 0.3619, 0.3717, 0.5391], ["O", 0.4034, 0.2949, 0.959], ["O", 0.2366, 0.2837, 0.5795], ["Sc", 0.6671, 0.3312, 0.8593], ["Sc", 0.8446, 0.4566, 0.7749], ["Sn", 0.419, 0.2611, 0.6777], ["O", 0.5363, 0.2221, 0.8897], ["O", 0.7641, 0.4962, 0.7156], ["Sn", 0.8493, 0.7237, 0.8307], ["O", 0.1333, 0.9772, 0.7966], ["O", 0.1826, 0.4063, 0.7864], ["O", 0.6125, 0.8414, 0.7594], ["Sn", 0.6271, 0.6342, 0.9035], ["O", 0.3543, 0.6823, 0.8857], ["O", 0.0883, 0.5801, 0.6477], ["O", 0.3661, 0.8826, 0.9664], ["Sc", 0.1176, 0.5942, 0.519], ["Sc", 0.1693, 0.354, 0.7133], ["Sc", 0.1698, 0.7345, 0.6643], ["O", 0.7547, 0.9817, 0.6637], ["Sc", 0.9685, 0.7801, 0.7263], ["Sc", 0.6138, 0.2132, 0.7695], ["O", 0.5629, 0.4735, 0.8878]]}, "definitions": "The barrier for holes is the channel's valence edge less the insulator's, and that for electrons is the insulator's conduction edge less the channel's. By our own rule, the glass's valence edge passes over one filled level for every 20 anions, which in oxides usually puts it 0.2 to 0.7 eV under the highest, and with nitrogen can put it further. Its conduction edge passes over up to as many empty levels that are spread over fewer than ten atoms.", "notes_on_the_results": {"why_null": "Most of this design's stacks have no gap, so charge can cross their interfaces and pin the line-up. The mean barriers are left null, as are those of each stack with no gap."}, "run_times": ["r²SCAN and HSE06 on the channel's crystal in our DFT code (8 atoms): 46 s on 16 vCPUs (Intel Xeon).", "melt, quench and vibrations of the glass with PET-MAD, 6 runs (108 atoms): 2,103 to 2,204 s each on 4 vCPUs (AMD EPYC).", "r²SCAN relaxation of the glass in our DFT code, 6 runs (108 atoms): 97 to 537 s each on 16 vCPUs (AMD EPYC).", "levels of the glass in our DFT code, once with HSE06 and twice with dielectric-dependent PBE0, 6 runs (108 atoms): 332 to 601 s each on 16 vCPUs (AMD EPYC, Intel Xeon).", "melt and quench of the insulator on the channel with PET-MAD, 10 runs (235 atoms): 562 to 1,365 s each on 16 vCPUs (AMD EPYC, Intel Xeon).", "r²SCAN relaxation of the stack in our DFT code, 10 runs (235 atoms): 255 to 679 s each on 16 vCPUs (AMD EPYC, Intel Xeon)."]}